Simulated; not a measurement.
{"formula": "Ca2PtSnO6", "space_group": "P2_1/c", "property": "point defect", "of": {"defect": "Er on Ca's site"}, "method": {"name": "DD-RSH-CAM supercell at one k-point, with the atoms held where r²SCAN left them after a search in PBEsol, and corrected for its size, with the 4f electrons of Er held in the core, as many as Er³⁺ has", "program": "VASP 6.6.1, with our DFT code for the band gap and the permittivities, and pydefect 0.10.1 for the correction", "known_error": "This sort of defect wasn't checked systematically, but donors' levels deeper than 0.1 eV were 0.4 eV from measured ones on average, and anion vacancies' 0.2 eV; any level at which the 4f shell of Er gains or loses an electron is missing, and so is any charge that needs one."}, "notes": ["Charges from +1 to −1 were calculated, in a supercell of 80 atoms whose images lie 10.9 Å apart. There, at one mean-value k-point, away from Γ, VASP relaxed ten defect structures with PBEsol, and then, with r²SCAN, the best at each charge that the defect held. A relaxation stops, often at its first step in the second functional, once it is predicted to gain under 4 meV more in the first or 8 meV in the second, and that gain is counted. One that runs out of steps may have up to 50 meV left. The size correction (after Kumagai and Oba) uses a static permittivity of 12.8 to 15.7 by axis.", "The remaining notes are on the crystal's structure and ground state.", "In our tests on compounds of Rh, Ir, Pd, Pt or Au with oxygen or a halogen, the gap in r²SCAN was typically 30 to 50% narrower than HSE06's, which may itself be too wide."], "caution": "Some of these results are doubtful; see the notes after them.", "structure": {"cell": {"a": 5.456, "b": 5.64, "c": 9.451, "beta": 124.56}, "sites": [["Ca", "4e", 0.2319, 0.0589, 0.7487], ["Pt", "2a", 0, 0, 0], ["Sn", "2d", 0.5, 0, 0.5], ["O", "4e", 0.1398, 0.2014, 0.4462], ["O", "4e", 0.245, 0.6999, 0.4441], ["O", "4e", 0.3537, 0.0382, 0.2471]], "relaxed_in": "r²SCAN", "starting_structure": "a calculated one from the Alexandria database"}, "values": {"host_band_gap_eV": 3.7, "stable_charges": [0], "further_charges_may_be_stable": true, "transition_levels": []}, "ground_state": {"method": "r²SCAN", "program": "our DFT code", "energy_above_hull_meV_per_atom": 37, "magnetic_order": "none"}, "notes_on_the_results": {"notes": ["VASP then ran DD-RSH-CAM on two of the defect's structures and on the perfect cell, with the atoms held. Those are the states that were stable in r²SCAN or might become so, and the hybrid hasn't tested any other charge. The valence-band top is the perfect cell's highest level, moved by r²SCAN's step from its k-point to the true top, and the gap of 3.7 eV is DD-RSH-CAM's by our DFT code. These values leave out spin–orbit coupling, which narrows the ground state's gap by 0.09 eV. DD-RSH-CAM's share of exact exchange falls from 100% at short range to 18% at long range, which is the inverse of the crystal's electronic permittivity, and is half way between at 0.3 Å. Where a band edge is made of d levels whose shell isn't full, DD-RSH-CAM's gap can be far too wide: by 1 to 3 eV in the monoxides from MnO to NiO (Liu et al., 2020, J. Phys.: Condens. Matter 32, 015502). In our tests it is 0.7 eV too wide in TiO₂, whose shell is empty, and in LiCoO₂, whose cobalt has no moment, it is 6.5 eV where HSE06 gives 4.2.", "The defect is neutral at every Fermi level, with no level found in the gap. No positive state was found to be stable in the gap. No negative state was found to be stable in the gap (but no starting structure put a second electron into the first one's distortion).", "Counting from the valence-band top, the study from r²SCAN's energies, in HSE06's gap of 2.8 eV, has (+1/0) at 2.21 eV. That puts (+1/0) 0.55 eV below HSE06's conduction-band bottom. That study's energy at a charge of 0 isn't plain r²SCAN's, whose self-interaction tends to spread a carrier. The trapped electron's energy is taken from its orbital, as calculated in the same structure without that carrier.", "At a charge of 0, with one unpaired electron and 63% of the atoms' spin on one Pt, it has 8 O at 2.21 to 2.62 Å, where Ca had 8 O at 2.30 to 2.79 Å.", "In DD-RSH-CAM some of the charge is in a band at a charge of +1, so that state is left out.", "At a charge of 0, DD-RSH-CAM leaves a force of 0.8 eV/Å, net of any in the perfect cell, on an atom, so that state might gain up to some tenths of an eV by relaxing. With self-interaction taken out, the study in r²SCAN traps an electron 0.55 eV from the conduction-band bottom, at a charge of 0. Methods can differ by half an eV or more on such a carrier, even on one structure.", "The 4f electrons of Er are held in the core, so any band edge, level or trapping that they would bring is left out. At a charge of −1 the extra electrons spread widely from each of the search's usual starting structures that settled in PBEsol, whose conduction band lies too low. So four distorted starting structures were relaxed again at a k-point where that band lies 0.10 eV higher. None gave a settled structure with those electrons localised in the gap. A DX centre isn't ruled out.", "These further numbers aren't settled. A state at a charge of +1 isn't counted, since some of the charge is in a band. If it is counted, then by DD-RSH-CAM's own states, at +1 and 0, (+1/0) lies 0.64 eV below the conduction-band bottom. The energy of so spread a hole depends on the cell. At its one k-point, the perfect crystal's highest filled level lies 0.15 eV below the valence-band top, and the hole gains up to 0.33 eV by exchange with itself.", "In our runs such a defect very seldom keeps an odd electron at every Fermi level, so another stable charge and its level may well have been missed. Only the nearest neighbours are listed, so longer bonds may be left out."]}, "run_times": {"this_property": ["Our DFT code, r²SCAN DFPT permittivity and Born charges with their ground state (20 atoms, 72 k-points, further k-points of its own for the field's response): 52 s on 16 vCPUs (Intel Xeon).", "Our DFT code, RPA@r²SCAN dielectric matrix at one q-point with its ground state (20 atoms, 2 k-points, 999 empty bands, 150 eV screening cutoff): 11 s on 16 vCPUs (AMD EPYC).", "Our DFT code, DD-RSH-CAM single point (20 atoms, 40 k-points): 1.8 min on 16 vCPUs (Intel Xeon).", "Our DFT code, DD-RSH-CAM's screened stand-in single point with band energies (20 atoms, 40 k-points, bands at 2 k-points): 2.1 min on 16 vCPUs (AMD EPYC).", "Our DFT code, r²SCAN single point (20 atoms, 36 k-points): 11 s on 4 vCPUs (AMD EPYC).", "Our DFT code, HSE06 single point with band energies (20 atoms, 40 k-points, bands at 2 k-points): 87 s on 16 vCPUs (AMD EPYC).", "Our DFT code, r²SCAN single point with band energies (20 atoms, 72 k-points, bands at 4 k-points): 14 s on 4 vCPUs (AMD EPYC).", "Our DFT code, r²SCAN DFPT Γ-point phonons, permittivity and Born charges with their ground state (20 atoms, 72 k-points, further k-points of its own for the field's response): 91 s on 16 vCPUs (AMD EPYC).", "pydefect, finite-size charge corrections, 14 runs: 2 to 3 s each on 4 vCPUs (AMD EPYC), summing to 32 s.", "Its runs, timed or not, include those on the perfect crystal, and the semilocal search for the defect's structures."]}}